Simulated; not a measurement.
{"formula": "Y2Cr2Ge2C", "space_group": "C2/m", "property": "altermagnetism and spin splitting", "method": {"name": "r²SCAN", "program": "dft", "known_error": "Its classing of a given order agreed with a second analysis for all 137 antiferromagnets in our tests, so it is as sure as the calculated order and structure."}, "notes": ["In the calculated order, spins are opposed in all of the Cr–Cr pairs at 2.74 Å and in none at 3.81 Å. The real crystal's pattern can be another.", "The remaining notes are on the crystal's structure and ground state.", "r²SCAN can give a metal moments that are too large, or that the real one lacks, and can choose the wrong order."], "structure": {"cell": {"a": 10.798, "b": 3.941, "c": 7.026, "beta": 125.62}, "sites": [["Y", "4i", 0.4347, 0, 0.7101], ["Cr", "4i", 0.2009, 0, 0.0771], ["Ge", "4i", 0.1446, 0, 0.6732], ["C", "2a", 0, 0, 0]], "relaxed_in": "r²SCAN", "starting_structure": "a calculated one from the Alexandria database"}, "values": {"is_altermagnet": false, "largest_spin_moment_within_a_sphere_μB": 2.09}, "ground_state": {"method": "r²SCAN", "program": "dft", "energy_above_hull_meV_per_atom": 0, "magnetic_order": "antiferromagnetic"}, "notes_on_the_results": {"notes": ["It isn't an altermagnet, since a translation takes one spin's atoms to the other's, which makes the two spins' bands the same at every k-point. None of the orders that were searched is one."]}}